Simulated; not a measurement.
{"formula": "Sc(NH3)Br3", "space_group": "P-1", "property": "infrared spectrum", "method": {"name": "r²SCAN+rVV10, from the harmonic vibrations at Γ and the Born charges, with the response to a field in r²SCAN", "program": "dft", "known_error": "In our tests of r²SCAN on 200 measured infrared and Raman lines of 41 crystals, half of the frequencies were within 1.6% and nine in ten within 7%, soft ones worst, but no intensity was compared with a measurement."}, "notes": ["By symmetry, the optical modes are 48Ag, seen in Raman spectra alone; and 45Au, seen in infrared spectra alone.", "Only a few kinds of bond are examined in naming a mode's motion, so it may also stretch others.", "The lines are at their harmonic, transverse frequencies. Stability away from Γ wasn't calculated. Intensities are areas, averaged over directions and for a mole of the formula as it's written. A relative one has the largest as 100, and is null where symmetry forbids the line. Only the main shares of the kinetic energy are given.", "Harmonic stretches of bonds to H lie several per cent above the real ones.", "The remaining notes are on the crystal's structure and ground state.", "The gap in r²SCAN+rVV10 is typically 20 to 30% too narrow, by our tests."], "caution": "Some of these results are doubtful; see the notes after them.", "values": {"infrared_active_lines": 45, "strongest_line_cm-1": 3405, "its_intensity_km_per_mol": 632, "total_intensity_km_per_mol": 3059, "highest_polar_longitudinal_frequency_cm-1": 3494, "lines": [{"frequency_cm-1": 23, "symmetry": "Ag", "relative_intensity": null, "raman_active": true, "kinetic_energy": "Br 85%"}, {"frequency_cm-1": 30, "symmetry": "Au", "relative_intensity": 0, "raman_active": false, "kinetic_energy": "Br 82%"}, {"frequency_cm-1": 35, "symmetry": "Ag", "relative_intensity": null, "raman_active": true, "kinetic_energy": "Br 90%"}, {"frequency_cm-1": 37, "symmetry": "Ag", "relative_intensity": null, "raman_active": true, "kinetic_energy": "Br 82%"}, {"frequency_cm-1": 40, "symmetry": "Au", "relative_intensity": 0, "raman_active": false, "kinetic_energy": "Br 83%"}, {"frequency_cm-1": 43, "symmetry": "Au", "relative_intensity": 0, "raman_active": false, "kinetic_energy": "Br 89%"}, {"frequency_cm-1": 44, "symmetry": "Ag", "relative_intensity": null, "raman_active": true, "kinetic_energy": "Br 86%"}, {"frequency_cm-1": 51, "symmetry": "Au", "relative_intensity": 0, "raman_active": false, "kinetic_energy": "Br 94%"}, {"frequency_cm-1": 57, "symmetry": "Ag", "relative_intensity": null, "raman_active": true, "kinetic_energy": "Br 97%"}, {"frequency_cm-1": 67, "symmetry": "Ag", "relative_intensity": null, "raman_active": true, "kinetic_energy": "Br 90%"}, {"frequency_cm-1": 73, "symmetry": "Au", "relative_intensity": 0, "raman_active": false, "kinetic_energy": "Br 89%"}, {"frequency_cm-1": 73, "symmetry": "Ag", "relative_intensity": null, "raman_active": true, "kinetic_energy": "Br 89%"}, {"frequency_cm-1": 76, "symmetry": "Ag", "relative_intensity": null, "raman_active": true, "kinetic_energy": "Br 83%"}, {"frequency_cm-1": 76, "symmetry": "Au", "relative_intensity": 0, "raman_active": false, "kinetic_energy": "Br 86%"}, {"frequency_cm-1": 79, "symmetry": "Ag", "relative_intensity": null, "raman_active": true, "kinetic_energy": "Br 85%"}, {"frequency_cm-1": 82, "symmetry": "Au", "relative_intensity": 0, "raman_active": false, "kinetic_energy": "Br 81%"}, {"frequency_cm-1": 85, "symmetry": "Ag", "relative_intensity": null, "raman_active": true, "kinetic_energy": "Br 80%"}, {"frequency_cm-1": 87, "symmetry": "Au", "relative_intensity": 0, "raman_active": false, "kinetic_energy": "Br 91%"}, {"frequency_cm-1": 92, "symmetry": "Ag", "relative_intensity": null, "raman_active": true, "kinetic_energy": "Br 84%"}, {"frequency_cm-1": 92, "symmetry": "Au", "relative_intensity": 2, "raman_active": false, "kinetic_energy": "Br 85%"}, {"frequency_cm-1": 104, "symmetry": "Ag", "relative_intensity": null, "raman_active": true, "kinetic_energy": "Br 79%, Sc 18%"}, {"frequency_cm-1": 106, "symmetry": "Au", "relative_intensity": 0, "raman_active": false, "kinetic_energy": "Br 92%"}, {"frequency_cm-1": 109, "symmetry": "Au", "relative_intensity": 0, "raman_active": false, "kinetic_energy": "Br 68%, Sc 15%"}, {"frequency_cm-1": 111, "symmetry": "Ag", "relative_intensity": null, "raman_active": true, "kinetic_energy": "Br 71%, Sc 17%"}, {"frequency_cm-1": 117, "symmetry": "Ag", "relative_intensity": null, "raman_active": true, "kinetic_energy": "Br 69%, Sc 16%"}, {"frequency_cm-1": 126, "symmetry": "Ag", "relative_intensity": null, "raman_active": true, "kinetic_energy": "Br 87%"}, {"frequency_cm-1": 128, "symmetry": "Au", "relative_intensity": 0, "raman_active": false, "kinetic_energy": "H 60%, Br 30%", "motion": "turns NH₃ groups"}, {"frequency_cm-1": 129, "symmetry": "Au", "relative_intensity": 3, "raman_active": false, "kinetic_energy": "Br 68%, H 23%"}, {"frequency_cm-1": 129, "symmetry": "Ag", "relative_intensity": null, "raman_active": true, "kinetic_energy": "Br 55%, H 32%"}, {"frequency_cm-1": 132, "symmetry": "Ag", "relative_intensity": null, "raman_active": true, "kinetic_energy": "Br 47%, H 45%"}, {"frequency_cm-1": 138, "symmetry": "Au", "relative_intensity": 4, "raman_active": false, "kinetic_energy": "Br 49%, H 37%"}, {"frequency_cm-1": 139, "symmetry": "Au", "relative_intensity": 0, "raman_active": false, "kinetic_energy": "Br 59%, H 29%"}, {"frequency_cm-1": 139, "symmetry": "Ag", "relative_intensity": null, "raman_active": true, "kinetic_energy": "H 68%, N 17%", "motion": "turns NH₃ groups"}, {"frequency_cm-1": 142, "symmetry": "Ag", "relative_intensity": null, "raman_active": true, "kinetic_energy": "Br 70%, Sc 17%"}, {"frequency_cm-1": 146, "symmetry": "Au", "relative_intensity": 1, "raman_active": false, "kinetic_energy": "N 49%, Br 29%, H 21%", "motion": "shifts NH₃ groups"}, {"frequency_cm-1": 149, "symmetry": "Ag", "relative_intensity": null, "raman_active": true, "kinetic_energy": "N 47%, Br 28%, H 22%", "motion": "shifts NH₃ groups"}, {"frequency_cm-1": 149, "symmetry": "Au", "relative_intensity": 3, "raman_active": false, "kinetic_energy": "Br 59%, N 23%"}, {"frequency_cm-1": 150, "symmetry": "Au", "relative_intensity": 4, "raman_active": false, "kinetic_energy": "Br 43%, H 25%, N 22%"}, {"frequency_cm-1": 153, "symmetry": "Ag", "relative_intensity": null, "raman_active": true, "kinetic_energy": "N 48%, H 35%, Br 16%", "motion": "shifts NH₃ groups"}, {"frequency_cm-1": 154, "symmetry": "Ag", "relative_intensity": null, "raman_active": true, "kinetic_energy": "Br 89%"}, {"frequency_cm-1": 157, "symmetry": "Au", "relative_intensity": 0, "raman_active": false, "kinetic_energy": "Br 69%"}, {"frequency_cm-1": 179, "symmetry": "Au", "relative_intensity": 1, "raman_active": false, "kinetic_energy": "N 56%, H 31%", "motion": "shifts NH₃ groups"}, {"frequency_cm-1": 180, "symmetry": "Ag", "relative_intensity": null, "raman_active": true, "kinetic_energy": "N 49%, H 30%", "motion": "shifts NH₃ groups"}, {"frequency_cm-1": 181, "symmetry": "Ag", "relative_intensity": null, "raman_active": true, "kinetic_energy": "Br 47%, N 22%, Sc 19%"}, {"frequency_cm-1": 185, "symmetry": "Au", "relative_intensity": 3, "raman_active": false, "kinetic_energy": "N 45%, Br 23%, H 22%", "motion": "shifts NH₃ groups"}, {"frequency_cm-1": 188, "symmetry": "Au", "relative_intensity": 15, "raman_active": false, "kinetic_energy": "Br 44%, Sc 27%, N 20%"}, {"frequency_cm-1": 189, "symmetry": "Ag", "relative_intensity": null, "raman_active": true, "kinetic_energy": "N 40%, Br 28%, H 20%"}, {"frequency_cm-1": 196, "symmetry": "Ag", "relative_intensity": null, "raman_active": true, "kinetic_energy": "Br 43%, Sc 30%, N 19%"}, {"frequency_cm-1": 204, "symmetry": "Au", "relative_intensity": 7, "raman_active": false, "kinetic_energy": "Br 45%, Sc 35%"}, {"frequency_cm-1": 221, "symmetry": "Au", "relative_intensity": 26, "raman_active": false, "kinetic_energy": "Sc 70%, Br 28%"}, {"frequency_cm-1": 223, "symmetry": "Ag", "relative_intensity": null, "raman_active": true, "kinetic_energy": "Sc 69%, Br 29%"}, {"frequency_cm-1": 247, "symmetry": "Au", "relative_intensity": 21, "raman_active": false, "kinetic_energy": "Sc 69%, Br 21%"}, {"frequency_cm-1": 253, "symmetry": "Ag", "relative_intensity": null, "raman_active": true, "kinetic_energy": "Sc 75%, Br 18%"}, {"frequency_cm-1": 255, "symmetry": "Au", "relative_intensity": 28, "raman_active": false, "kinetic_energy": "Sc 74%, Br 23%"}, {"frequency_cm-1": 259, "symmetry": "Ag", "relative_intensity": null, "raman_active": true, "kinetic_energy": "Sc 73%, Br 24%"}, {"frequency_cm-1": 286, "symmetry": "Ag", "relative_intensity": null, "raman_active": true, "kinetic_energy": "Sc 78%, Br 18%"}, {"frequency_cm-1": 287, "symmetry": "Au", "relative_intensity": 8, "raman_active": false, "kinetic_energy": "Sc 78%, Br 18%"}, {"frequency_cm-1": 406, "symmetry": "Ag", "relative_intensity": null, "raman_active": true, "kinetic_energy": "N 59%, Sc 28%", "motion": "shifts NH₃ groups"}, {"frequency_cm-1": 409, "symmetry": "Au", "relative_intensity": 6, "raman_active": false, "kinetic_energy": "N 58%, Sc 29%", "motion": "shifts NH₃ groups"}, {"frequency_cm-1": 411, "symmetry": "Ag", "relative_intensity": null, "raman_active": true, "kinetic_energy": "N 59%, Sc 28%", "motion": "shifts NH₃ groups"}, {"frequency_cm-1": 414, "symmetry": "Au", "relative_intensity": 6, "raman_active": false, "kinetic_energy": "N 58%, Sc 29%", "motion": "shifts NH₃ groups"}, {"frequency_cm-1": 592, "symmetry": "Au", "relative_intensity": 6, "raman_active": false, "kinetic_energy": "H 85%", "motion": "turns NH₃ groups"}, {"frequency_cm-1": 595, "symmetry": "Ag", "relative_intensity": null, "raman_active": true, "kinetic_energy": "H 86%", "motion": "turns NH₃ groups"}, {"frequency_cm-1": 597, "symmetry": "Au", "relative_intensity": 10, "raman_active": false, "kinetic_energy": "H 85%", "motion": "turns NH₃ groups"}, {"frequency_cm-1": 598, "symmetry": "Ag", "relative_intensity": null, "raman_active": true, "kinetic_energy": "H 86%", "motion": "turns NH₃ groups"}, {"frequency_cm-1": 609, "symmetry": "Ag", "relative_intensity": null, "raman_active": true, "kinetic_energy": "H 87%", "motion": "turns NH₃ groups"}, {"frequency_cm-1": 610, "symmetry": "Au", "relative_intensity": 13, "raman_active": false, "kinetic_energy": "H 86%", "motion": "turns NH₃ groups"}, {"frequency_cm-1": 616, "symmetry": "Au", "relative_intensity": 1, "raman_active": false, "kinetic_energy": "H 86%", "motion": "turns NH₃ groups"}, {"frequency_cm-1": 620, "symmetry": "Ag", "relative_intensity": null, "raman_active": true, "kinetic_energy": "H 86%", "motion": "turns NH₃ groups"}, {"frequency_cm-1": 1282, "symmetry": "Au", "relative_intensity": 21, "raman_active": false, "kinetic_energy": "H 84%, N 16%", "motion": "bends NH₃ groups"}, {"frequency_cm-1": 1286, "symmetry": "Au", "relative_intensity": 21, "raman_active": false, "kinetic_energy": "H 84%, N 16%", "motion": "bends NH₃ groups"}, {"frequency_cm-1": 1287, "symmetry": "Ag", "relative_intensity": null, "raman_active": true, "kinetic_energy": "H 84%, N 16%", "motion": "bends NH₃ groups"}, {"frequency_cm-1": 1288, "symmetry": "Ag", "relative_intensity": null, "raman_active": true, "kinetic_energy": "H 84%, N 16%", "motion": "bends NH₃ groups"}, {"frequency_cm-1": 1621, "symmetry": "Au", "relative_intensity": 3, "raman_active": false, "kinetic_energy": "H 95%", "motion": "bends NH₃ groups"}, {"frequency_cm-1": 1622, "symmetry": "Ag", "relative_intensity": null, "raman_active": true, "kinetic_energy": "H 95%", "motion": "bends NH₃ groups"}, {"frequency_cm-1": 1623, "symmetry": "Ag", "relative_intensity": null, "raman_active": true, "kinetic_energy": "H 95%", "motion": "bends NH₃ groups"}, {"frequency_cm-1": 1625, "symmetry": "Au", "relative_intensity": 2, "raman_active": false, "kinetic_energy": "H 95%", "motion": "bends NH₃ groups"}, {"frequency_cm-1": 1628, "symmetry": "Au", "relative_intensity": 12, "raman_active": false, "kinetic_energy": "H 95%", "motion": "bends NH₃ groups"}, {"frequency_cm-1": 1629, "symmetry": "Ag", "relative_intensity": null, "raman_active": true, "kinetic_energy": "H 95%", "motion": "bends NH₃ groups"}, {"frequency_cm-1": 1629, "symmetry": "Au", "relative_intensity": 5, "raman_active": false, "kinetic_energy": "H 95%", "motion": "bends NH₃ groups"}, {"frequency_cm-1": 1631, "symmetry": "Ag", "relative_intensity": null, "raman_active": true, "kinetic_energy": "H 95%", "motion": "bends NH₃ groups"}, {"frequency_cm-1": 3337, "symmetry": "Ag", "relative_intensity": null, "raman_active": true, "kinetic_energy": "H 97%", "motion": "stretches N–H symmetrically"}, {"frequency_cm-1": 3337, "symmetry": "Au", "relative_intensity": 12, "raman_active": false, "kinetic_energy": "H 97%", "motion": "stretches N–H symmetrically"}, {"frequency_cm-1": 3340, "symmetry": "Ag", "relative_intensity": null, "raman_active": true, "kinetic_energy": "H 97%", "motion": "stretches N–H symmetrically"}, {"frequency_cm-1": 3344, "symmetry": "Au", "relative_intensity": 96, "raman_active": false, "kinetic_energy": "H 97%", "motion": "stretches N–H symmetrically"}, {"frequency_cm-1": 3405, "symmetry": "Ag", "relative_intensity": null, "raman_active": true, "kinetic_energy": "H 92%", "motion": "stretches N–H antisymmetrically"}, {"frequency_cm-1": 3405, "symmetry": "Au", "relative_intensity": 100, "raman_active": false, "kinetic_energy": "H 92%", "motion": "stretches N–H antisymmetrically"}, {"frequency_cm-1": 3415, "symmetry": "Au", "relative_intensity": 6, "raman_active": false, "kinetic_energy": "H 92%", "motion": "stretches N–H antisymmetrically"}, {"frequency_cm-1": 3415, "symmetry": "Ag", "relative_intensity": null, "raman_active": true, "kinetic_energy": "H 92%", "motion": "stretches N–H antisymmetrically"}, {"frequency_cm-1": 3489, "symmetry": "Ag", "relative_intensity": null, "raman_active": true, "kinetic_energy": "H 93%", "motion": "stretches N–H antisymmetrically"}, {"frequency_cm-1": 3490, "symmetry": "Au", "relative_intensity": 12, "raman_active": false, "kinetic_energy": "H 93%", "motion": "stretches N–H antisymmetrically"}, {"frequency_cm-1": 3490, "symmetry": "Ag", "relative_intensity": null, "raman_active": true, "kinetic_energy": "H 93%", "motion": "stretches N–H antisymmetrically"}, {"frequency_cm-1": 3492, "symmetry": "Au", "relative_intensity": 21, "raman_active": false, "kinetic_energy": "H 92%", "motion": "stretches N–H antisymmetrically"}]}, "structure": {"cell": {"a": 7.326, "b": 9.465, "c": 9.513, "alpha": 73.16, "beta": 77.44, "gamma": 79.06}, "sites": [["Sc", "2i", 0.0772, 0.1958, 0.4417], ["Sc", "2i", 0.4002, 0.3083, 0.0535], ["N", "2i", 0.2627, 0.2912, 0.5396], ["N", "2i", 0.3142, 0.794, 0.0412], ["H", "2i", 0.2057, 0.7702, 0.0044], ["H", "2i", 0.2331, 0.2671, 0.6535], ["H", "2i", 0.2498, 0.405, 0.5028], ["H", "2i", 0.2863, 0.7586, 0.1551], ["H", "2i", 0.3012, 0.9078, 0.0158], ["H", "2i", 0.4026, 0.254, 0.5135], ["Br", "2i", 0.0853, 0.4276, 0.2049], ["Br", "2i", 0.0973, 0.9586, 0.6728], ["Br", "2i", 0.2295, 0.6797, 0.4334], ["Br", "2i", 0.2245, 0.1845, 0.928], ["Br", "2i", 0.4051, 0.0799, 0.2937], ["Br", "2i", 0.4108, 0.5487, 0.8262]], "relaxed_in": "r²SCAN+rVV10", "starting_structure": "a measured one from the Crystallography Open Database"}, "ground_state": {"method": "r²SCAN+rVV10", "program": "dft", "energy_above_hull_meV_per_atom": 0, "magnetic_order": "none"}, "notes_on_the_results": {"notes": ["The second strongest line, at 3344 cm⁻¹, is 96% as strong as the strongest, so a small error could make them change places.", "The Born charges, as means over directions and each element's atoms, are 3.29 for Sc, −1.06 for N, 0.39 for H and −1.13 for Br. A line's dipole needn't follow from the mean Born charges, since their principal values run from 2.52 to 4.10 for Sc, from −1.51 to −0.67 for N, from 0.17 to 0.84 for H and from −2.06 to −0.41 for Br.", "The lowest vibration at Γ, at 23 cm⁻¹, is too near zero to tell whether the crystal would distort."]}, "run_times": {"this_property": ["r²SCAN+rVV10 finite-difference Γ-point phonons with their ground state (32 atoms, 18 k-points): 15 min on 16 vCPUs (Intel Xeon).", "r²SCAN DFPT permittivity and Born charges with their ground state (32 atoms, 18 k-points, further k-points of its own for the field's response): 40 s on 16 vCPUs (Intel Xeon).", "Together these used 4.1 vCPU-hours."]}}